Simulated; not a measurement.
{"formula": "FeOsTe4", "space_group": "P2/m", "property": "band gap", "method": {"name": "HSE06, without phonons or spin–orbit coupling, but for the values that name the coupling", "program": "dft", "known_error": "In our tests on eight compounds of Cr, Fe, Co or Ni without moments, HSE06's gap was always wider than the measured one, by 0.5 to 2.3 eV, about as much as it lay above plain r²SCAN's."}, "notes": ["If this gap lies between the filled and the empty d levels of Fe, HSE06 may overstate it, since in pyrite it sets such levels over 1 eV farther apart than GW does (Zhang and Jiang, 2021, Front. Chem. 9, 747972).", "HSE06's band edges were sought on its k-mesh, at points where the ground state's bands lie at or near their edges, and where its own levels pointed to a narrower gap. So a place that symmetry doesn't fix is usually taken from those bands, and is only rough.", "The change that spin–orbit coupling makes to the gap is from HSE06 made self-consistent with it.", "Coordinates of k are in the reciprocal axes of the conventional cell."], "structure": {"cell": {"a": 5.296, "b": 3.983, "c": 6.346, "beta": 89.8}, "sites": [["Fe", "1a", 0, 0, 0], ["Os", "1h", 0.5, 0.5, 0.5], ["Te", "2m", 0.2177, 0, 0.6396], ["Te", "2n", 0.2722, 0.5, 0.1306]], "relaxed_in": "r²SCAN", "starting_structure": "a calculated one from the Open Quantum Materials Database"}, "values": {"band_gap_eV": 0.95, "gap_type": "indirect", "valence_top_at": "near k = (0.33, 0, 0.07)", "conduction_bottom_at": "near k = (0.07, 0, 0.31)", "least_direct_gap_eV": 1.41, "least_direct_gap_at": "near k = (0.07, 0, 0.31)", "band_gap_with_spin_orbit_eV": 0.91, "least_direct_gap_with_spin_orbit_eV": 1.46}, "ground_state": {"method": "r²SCAN", "program": "dft", "energy_above_hull_meV_per_atom": 23, "band_gap_eV": 0.55, "band_gap_with_spin_orbit_eV": 0.52, "magnetic_order": "none"}, "run_times": {"this_property": ["HSE06 single point with band energies, 2 runs (6 atoms): 13 s (128 k-points, bands at 6 k-points) and 18 s (32 k-points, bands at 3 k-points) on 16 vCPUs.", "HSE06 single point (6 atoms, 128 k-points): 30 s on 16 vCPUs (Intel Xeon).", "HSE06+SOC single point with band energies (6 atoms, 32 k-points, bands at 3 k-points): 78 s on 16 vCPUs (Intel Xeon).", "Together these used 37 vCPU-minutes."]}}